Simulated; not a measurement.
{"series": "Mo adatoms on W(110), with a pseudomorphic cap beneath them", "what_changes": "the cap", "about": "These values are gathered from the members' own records, and the series may have further members that aren't given here. A pair of members is compared in the methods that have both. The methods disagree on it if two put it in opposite orders, each by more than any stated margin, and it's otherwise too close to tell if one is within that margin. Signs are counted likewise. A percentage is null where the mean size is within the margin. Agreement between methods doesn't show that they're right.", "quantities": [{"quantity": "barrier for hopping, in the easiest direction, in eV", "methods_and_checks": [{"for": ["none"], "about": "Plane-wave PAW in the DFT code. Sites and paths were searched on a learned potential that was corrected to each member's first method, and were converged in every semilocal one, while any hybrid's values are single points. A barrier for hopping is the highest saddle on the lowest route that was found from the adatom's lowest site to a copy of it, less that site's energy. On flat faces, mostly of metals, r²SCAN+rVV10's barriers have a median error of 26% against 87 measurements, which misses our mark of 20%."}, {"for": ["1 Nb layer", "2 Nb layers", "1 Mo layer", "2 Mo layers", "1 Ru layer", "1 Pd layer", "1 Ag layer", "2 Ag layers", "1 Ta layer", "2 Ta layers", "1 Pt layer", "1 Au layer"], "about": "Plane-wave PAW in the DFT code. Sites and paths were searched on a learned potential that was corrected to each member's first method, and were converged in every semilocal one, while any hybrid's values are single points. A barrier for hopping is the highest saddle on the lowest route that was found from the adatom's lowest site to a copy of it, less that site's energy. On flat faces, mostly of metals, r²SCAN+rVV10's barriers have a median error of 26% against 87 measurements, which misses our mark of 20%. No strained, capped, alloyed or partly covered metal was among them."}], "members": [{"member": "none", "r²SCAN+rVV10": 0.815, "PBEsol": 0.813, "RPBE": 0.777}, {"member": "1 Nb layer", "r²SCAN+rVV10": 0.31, "PBEsol": 0.373, "RPBE": 0.341}, {"member": "2 Nb layers", "r²SCAN+rVV10": 0.236, "PBEsol": 0.261, "RPBE": 0.237}, {"member": "1 Mo layer", "r²SCAN+rVV10": 0.627, "PBEsol": 0.633, "RPBE": 0.601}, {"member": "2 Mo layers", "r²SCAN+rVV10": 0.615, "PBEsol": 0.632, "RPBE": 0.595}, {"member": "1 Ru layer", "note": "Its own record lists a doubt. In r²SCAN+rVV10 its slab has a lower, reconstructed top layer, from which any adsorption energy counts.", "PBEsol": 0.713, "r²SCAN+rVV10": 0.745, "RPBE": 0.688}, {"member": "1 Pd layer", "note": "Its own record lists a doubt.", "r²SCAN+rVV10": 0.25, "PBEsol": 0.53, "RPBE": 0.247}, {"member": "1 Ag layer", "note": "Its own record lists a doubt.", "r²SCAN+rVV10": 0.187, "PBEsol": 0.266, "RPBE": 0.169}, {"member": "2 Ag layers", "note": "Its own record lists a doubt.", "RPBE": 0.23}, {"member": "1 Ta layer", "r²SCAN+rVV10": 0.45, "PBEsol": 0.517, "RPBE": 0.487}, {"member": "2 Ta layers", "r²SCAN+rVV10": 0.462, "PBEsol": 0.487, "RPBE": 0.495}, {"member": "1 Pt layer", "note": "Its own record lists a doubt.", "r²SCAN+rVV10": 0.495, "PBEsol": 1.038, "RPBE": 0.621}, {"member": "1 Au layer", "r²SCAN+rVV10": 0.312, "PBEsol": 0.434, "RPBE": 0.294}], "agreement": {"margin": 0.02, "all methods": {"on_each_member's_sign": {"agree": 12, "disagree": 0}, "on_each_pair's_order": {"agree": 53, "disagree": 8, "too_close_to_tell": 5}}, "r²SCAN+rVV10 against RPBE": {"on_each_member's_sign": {"agree": 12, "disagree": 0}, "on_each_pair's_order": {"agree": 60, "disagree": 1, "too_close_to_tell": 5}, "mean_difference": -0.004, "mean_absolute_difference_as_percent_of_the_mean_size": 7.3, "mean_absolute_difference_in_changes_between_members_as_percent_of_their_mean_size": 21.9}, "PBEsol against RPBE": {"on_each_member's_sign": {"agree": 12, "disagree": 0}, "on_each_pair's_order": {"agree": 54, "disagree": 6, "too_close_to_tell": 6}, "mean_difference": 0.0954, "mean_absolute_difference_as_percent_of_the_mean_size": 20.9, "mean_absolute_difference_in_changes_between_members_as_percent_of_their_mean_size": 52.1}}}, {"quantity": "adsorption energy, in eV", "methods_and_checks": ["Plane-wave PAW in the DFT code. Sites and paths were searched on a learned potential that was corrected to each member's first method, and were converged in every semilocal one, while any hybrid's values are single points. An adsorption energy is from the clean slab and the free atom, and is negative where the atom binds. Against 26 measured adsorption energies of metal atoms, nearly all on metals, r²SCAN+rVV10's median error is 26% (0.53 eV; always guessing the measured median gives 15%), and it binds too strongly in 21. That misses our mark of 10%."], "members": [{"member": "none", "r²SCAN+rVV10": -5.324, "PBEsol": -6.302, "RPBE": -5.134}, {"member": "1 Nb layer", "r²SCAN+rVV10": -3.921, "PBEsol": -5.015, "RPBE": -3.906}, {"member": "2 Nb layers", "r²SCAN+rVV10": -3.74, "PBEsol": -4.852, "RPBE": -3.719}, {"member": "1 Mo layer", "r²SCAN+rVV10": -4.821, "PBEsol": -5.898, "RPBE": -4.677}, {"member": "2 Mo layers", "r²SCAN+rVV10": -4.788, "PBEsol": -5.873, "RPBE": -4.663}, {"member": "1 Ru layer", "note": "Its own record lists a doubt. In r²SCAN+rVV10 its slab has a lower, reconstructed top layer, from which any adsorption energy counts.", "PBEsol": -6.126, "r²SCAN+rVV10": -4.974, "RPBE": -4.639}, {"member": "1 Pd layer", "note": "Its own record lists a doubt.", "r²SCAN+rVV10": -2.631, "PBEsol": -3.365, "RPBE": -2.149}, {"member": "2 Pd layers", "note": "Its own record lists a doubt, and the adatom is only metastable on the surface. A rearranged structure has an adsorption energy of -4.65 eV in r²SCAN+rVV10.", "r²SCAN+rVV10": -4.119, "PBEsol": -5.244, "RPBE": -3.696}, {"member": "1 Ag layer", "note": "Its own record lists a doubt.", "r²SCAN+rVV10": -2.304, "PBEsol": -2.632, "RPBE": -1.745}, {"member": "2 Ag layers", "note": "Its own record lists a doubt.", "r²SCAN+rVV10": -2.061, "PBEsol": -2.4, "RPBE": -1.611}, {"member": "1 Ta layer", "r²SCAN+rVV10": -4.244, "PBEsol": -5.28, "RPBE": -4.155}, {"member": "2 Ta layers", "r²SCAN+rVV10": -4.419, "PBEsol": -5.359, "RPBE": -4.297}, {"member": "1 Pt layer", "note": "Its own record lists a doubt.", "r²SCAN+rVV10": -3.335, "PBEsol": -4.4, "RPBE": -2.984}, {"member": "1 Au layer", "r²SCAN+rVV10": -2.747, "PBEsol": -3.154, "RPBE": -2.151}], "agreement": {"margin": 0.02, "all methods": {"on_each_member's_sign": {"agree": 14, "disagree": 0}, "on_each_pair's_order": {"agree": 85, "disagree": 5, "too_close_to_tell": 1}}, "PBEsol against r²SCAN+rVV10": {"on_each_member's_sign": {"agree": 14, "disagree": 0}, "on_each_pair's_order": {"agree": 90, "disagree": 1}, "mean_difference": -0.891, "mean_absolute_difference_as_percent_of_the_mean_size": 23.3, "mean_absolute_difference_in_changes_between_members_as_percent_of_their_mean_size": 25.9}, "RPBE against r²SCAN+rVV10": {"on_each_member's_sign": {"agree": 14, "disagree": 0}, "on_each_pair's_order": {"agree": 85, "disagree": 4, "too_close_to_tell": 2}, "mean_difference": 0.279, "mean_absolute_difference_as_percent_of_the_mean_size": 7.3, "mean_absolute_difference_in_changes_between_members_as_percent_of_their_mean_size": 19.1}}}, {"quantity": "barrier for exchange with a surface atom, in eV", "methods_and_checks": ["Plane-wave PAW in the DFT code. Sites and paths were searched on a learned potential that was corrected to each member's first method, and were converged in every semilocal one, while any hybrid's values are single points. In an exchange the adatom takes a surface atom's place, and that atom becomes the adatom. On flat faces, mostly of metals, r²SCAN+rVV10's barriers have a median error of 26% against 87 measurements, which misses our mark of 20%. No strained, capped, alloyed or partly covered metal was among them."], "members": [{"member": "1 Ru layer", "note": "Its own record lists a doubt. In r²SCAN+rVV10 its slab has a lower, reconstructed top layer, from which any adsorption energy counts.", "PBEsol": 0.736, "r²SCAN+rVV10": 0.755, "RPBE": 0.703}, {"member": "2 Ag layers", "note": "Its own record lists a doubt.", "r²SCAN+rVV10": 0.842, "PBEsol": 0.857, "RPBE": 0.445}, {"member": "1 Pt layer", "note": "Its own record lists a doubt.", "r²SCAN+rVV10": 0.93, "PBEsol": 0.601, "RPBE": 0.788}, {"member": "1 Au layer", "r²SCAN+rVV10": 0.597, "PBEsol": 0.616, "RPBE": 0.282}], "agreement": {"margin": 0.02, "all methods": {"on_each_member's_sign": {"agree": 4, "disagree": 0}, "on_each_pair's_order": {"agree": 2, "disagree": 3, "too_close_to_tell": 1}}, "r²SCAN+rVV10 against PBEsol": {"on_each_member's_sign": {"agree": 4, "disagree": 0}, "on_each_pair's_order": {"agree": 3, "disagree": 2, "too_close_to_tell": 1}, "mean_difference": 0.0785, "mean_absolute_difference_as_percent_of_the_mean_size": 13.6, "mean_absolute_difference_in_changes_between_members_as_percent_of_their_mean_size": 121.4}, "RPBE against PBEsol": {"on_each_member's_sign": {"agree": 4, "disagree": 0}, "on_each_pair's_order": {"agree": 2, "disagree": 3, "too_close_to_tell": 1}, "mean_difference": -0.148, "mean_absolute_difference_as_percent_of_the_mean_size": 34.4, "mean_absolute_difference_in_changes_between_members_as_percent_of_their_mean_size": 236.3}}}]}